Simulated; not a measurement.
{"formula": "MnCoGe", "space_group": "Pnma", "property": "surface energy and work function", "of": {"face": "(1 0 0)", "termination": "Mn, with Co at 0.86 Å beneath it as cut"}, "method": {"name": "r²SCAN on a slab", "program": "dft"}, "notes": ["The cut parts a slightly buckled plane of atoms, and a face that ends in the whole plane can have very different values.", "The slab is bare and stoichiometric. A learned potential (PET-OMat) chose its cut and starting positions, from which r²SCAN relaxed it.", "The remaining notes are on the crystal's structure and ground state.", "A real form can lie above another if it is made at high pressure or temperature. DFT can also misrank two forms, as r²SCAN puts rutile above anatase, and hcp Co above bcc.", "r²SCAN puts the magnetic metals Cr, Fe and Co too low in energy beside many of their compounds, so one that has been made can seem unstable, most of all where that element is among its competing phases.", "r²SCAN can give a metal moments that are too large, or that the real one lacks, and can choose the wrong order.", "r²SCAN's large moments on Mn made several metals' volumes over 5% too large in our tests."], "caution": "Some of these results are doubtful; see the notes after them.", "structure": {"cell": {"a": 5.903, "b": 3.828, "c": 6.89}, "sites": [["Mn", "4c", 0.0147, 0.25, 0.194], ["Co", "4c", 0.161, 0.25, 0.558], ["Ge", "4c", 0.2707, 0.25, 0.882]], "relaxed_in": "r²SCAN", "starting_structure": "a calculated one from the Materials Project", "slab": {"atoms": 24, "thickness_A": 11.8, "surface_cell": {"a": 3.83, "b": 6.89, "gamma": 90.0}}}, "values": {"surface_energy_J_per_m2": null, "work_function_eV": null}, "ground_state": {"method": "r²SCAN", "program": "dft", "energy_above_hull_meV_per_atom": 21, "magnetic_order": "ferromagnetic"}, "notes_on_the_results": {"notes": ["The slab, or the cell that it's set against, may not have kept the crystal's state of spins and orbitals. So its figures are unreliable, and none is given as a value.", "The cut breaks 22.8 Mn–Co (2.72 to 2.77 Å), 15.2 Mn–Ge (2.60 Å), 7.6 Co–Co (2.81 Å), 7.6 Co–Ge (2.34 Å) and 7.6 Mn–Mn (3.05 Å) bonds per nm², for the two new faces together.", "The remaining notes are on the crystal's structure and ground state.", "The crystal lies 21 meV per atom above another structure of this formula, one built by analogy with a form of MnRhGe, in space group Ima2."], "on_the_method": {"known_error": "None applies, since it gives no value."}}, "run_times": {"this_property": ["The learned potential PET-OMat, first guess at the structure, which DFT may not use (12 atoms): 15 s on 4 vCPUs (Intel Xeon).", "The learned potential PET-OMat, screening and relaxations of candidate slabs, 3 runs (at most 96 atoms): from 40 s (1 face) to 5.1 min (13 faces) on 16 vCPUs, summing to 6.7 min.", "r²SCAN relaxation in a fixed cell (36 atoms, 40 k-points, spin-polarised, cell with vacuum, 6 steps): 6 s on one H100 GPU.", "r²SCAN relaxation in a fixed cell, 2 runs (24 atoms, spin-polarised, cell with vacuum): 1.7 min (60 k-points, 7 steps) and 3.0 min (70 k-points, 8 steps) on 16 vCPUs (AMD EPYC).", "r²SCAN single point, 6 runs (spin-polarised): from 39 s (12 atoms, 1,350 k-points) to 2.3 min (24 atoms, 150 k-points, cell with vacuum) on 16 vCPUs, summing to 7.1 min.", "Together these used 5.0 vCPU-hours and 6 s of an H100.", "These runs were for 3 cuts of its faces together."]}}